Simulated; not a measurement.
{"formula": "La3NiZn3", "space_group": "Imm2", "property": "orbital make-up of the electronic states", "method": {"name": "r²SCAN, with Löwdin's projections of the states", "program": "our DFT code", "known_error": "In our tests on 61 crystals, our DFT code and VASP agreed within 0.05 eV on a centre and 1 point on a share nine times in ten, but another choice of orbitals often changes a share by 10 to 60% of itself, and typically moves a centre by 0.1 eV, or by 0.3 for an early metal's d and 0.7 for a metal's p."}, "notes": ["Our DFT code projects the states on free atoms' orbitals, made orthogonal by Löwdin's method, and our own script averages over energy, so counts and shares are approximate.", "A shell's centre is the mean energy of the middle 80% of its filled states, over all its element's atoms, and its marks are the means around their 10% and 90% points. Its count includes its share of the bonds, so a formally empty shell has one too.", "In our tests against measurement (in arXiv:1505.05245 and arXiv:2007.11150), r²SCAN put the d states of Zn and Cd 1.6 to 3.2 eV too high.", "Energies are from the Fermi level, and states are counted down to −12 eV, or −17 for La 5d and Zn 3d. A shell may have gaps between its marks, so its centre is a mean and needn't be a level. Weight in a distant band can pull a mark far out, and the centre too.", "Densities of states are of both spins, and are converged to about 5%, except beside narrow peaks and in dips. Those at the Fermi level are averaged over about 0.1 eV, so beside a steep edge they take in its tail.", "The rest of the states lies in shells that aren't named, such as most elements' outer s, or in no orbital, as between the atoms. Most metals' empty p shells aren't projected on, so their neighbours' counts and shares take in part of that weight.", "The d shell of La is wide enough to take in part of the neighbours' states, so its weight in the filled states and at the Fermi level can be too high.", "The f shell of La is empty in the free atom, so its count is mixed in from other states, and its weight in the filled states and at the Fermi level depends much on the projection."], "values": {"filled_shells": {"La 5d": {"electrons_per_atom": 2.6, "centre_eV": -1.68, "lower_mark_eV": -4.7, "upper_mark_eV": -0.2}, "La 4f": {"electrons_per_atom": 0.2, "centre_eV": -1.23, "lower_mark_eV": -4.0, "upper_mark_eV": -0.1}, "Ni 3d": {"electrons_per_atom": 8.9, "centre_eV": -1.88, "lower_mark_eV": -2.4, "upper_mark_eV": -1.3}, "Zn 3d": {"electrons_per_atom": 9.9, "centre_eV": -7.32, "lower_mark_eV": -7.5, "upper_mark_eV": -7.1}}, "states_at_the_fermi_level_per_eV_per_atom": 0.83, "mean_states_per_eV_per_atom_in_ranges_from_the_fermi_level": {"−1.5 to 0 eV": 0.73, "−0.3 to 0 eV": 0.75, "0 to 0.3 eV": 0.95, "0 to 1.5 eV": 0.99}, "shares_at_the_fermi_level_percent": {"La 5d": 63, "La 4f": 7, "Ni 3d": 6, "Zn 3d": 1, "the rest": 24}, "states_at_the_fermi_level_per_eV_per_atom_of_its_element": {"La 5d": 1.22, "La 4f": 0.14, "Ni 3d": 0.33, "Zn 3d": 0.012}}, "structure": {"cell": {"a": 3.858, "b": 4.596, "c": 19.296}, "sites": [["La", "2a", 0, 0, 0], ["La", "2a", 0, 0, 0.3625], ["La", "2b", 0, 0.5, 0.1698], ["Ni", "2b", 0, 0.5, 0.6044], ["Zn", "2a", 0, 0, 0.5431], ["Zn", "2a", 0, 0, 0.8103], ["Zn", "2b", 0, 0.5, 0.735]], "relaxed_in": "r²SCAN", "starting_structure": "a calculated one from the Alexandria database"}, "ground_state": {"method": "r²SCAN", "program": "our DFT code", "energy_above_hull_meV_per_atom": 27, "magnetic_order": "none"}, "notes_on_the_results": {"notes": ["Within 1.5 eV of the Fermi level the density of states, per eV and atom and averaged over about 0.1 eV, is highest (1.19) at +0.30 eV. Within 1.5 eV of the Fermi level it is lowest (0.51) at −1.25 eV."]}, "run_times": {"this_property": ["Our DFT code, r²SCAN single point with density of states (7 atoms, 9×9×9 k-mesh, 17×17×17 k-mesh for the density of states): 76 s on 16 vCPUs (AMD EPYC)."]}}